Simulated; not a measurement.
{"formula": "Cu2CdSnTe4", "space_group": "I-42m", "property": "point defect", "of": {"defect": "Cu on Cd's site"}, "method": {"name": "HSE06 supercell at one k-point, with the atoms held where r²SCAN+rVV10 left them after a search in PBEsol, and corrected for its size", "program": "VASP 6.6.1, with our DFT code for the band gap and the permittivities, and pydefect 0.10.1 for the correction", "known_error": "This sort of defect wasn't checked systematically, but donors' levels deeper than 0.1 eV were 0.3 eV from measured ones on average, and anion vacancies' 0.5 eV."}, "notes": ["Charges from +1 to −3 were calculated, in a supercell of 48 atoms whose images lie 11.6 Å apart. There, at one mean-value k-point, away from Γ, VASP relaxed twelve defect structures with PBEsol, and then, with r²SCAN+rVV10, the best at each charge that the defect held. A relaxation stops, often at its first step in the second functional, once it is predicted to gain under 4 meV more in the first or 8 meV in the second, and that gain is counted. One that runs out of steps may have up to 50 meV left. The size correction (after Kumagai and Oba) uses a static permittivity of 12.9 to 13.7 by axis, from our DFT code's perturbation theory with r²SCAN. That functional gives this crystal a direct gap of only 0.21 eV, so the permittivity is a rough one, from a coarse k-mesh that avoids the points of high symmetry.", "Where Cu has a partly filled d or f shell, its levels are less sure, since its structures and spins are r²SCAN's, and a hybrid too can misplace such a shell.", "Only the nearest neighbours are listed, so longer bonds may be left out.", "A shallow level's depth isn't the hybrid's own, since the model takes its mass and permittivity from the study in r²SCAN.", "The remaining notes are on the crystal's structure and ground state.", "r²SCAN+rVV10 puts Cu's and Ag's filled d levels too high, so such a compound's gap is typically 0.6 to 1.1 eV too narrow, and can close.", "With spin–orbit coupling a gap in r²SCAN+rVV10 is usually too narrow, so it needn't be nearer the real one than the gap without."], "caution": "Some of these results are doubtful; see the notes after them.", "structure": {"cell": {"a": 6.218, "c": 12.299}, "sites": [["Cu", "4d", 0, 0.5, 0.25], ["Cd", "2a", 0, 0, 0], ["Sn", "2b", 0, 0, 0.5], ["Te", "8i", 0.2479, 0.2479, 0.358]], "relaxed_in": "r²SCAN+rVV10", "starting_structure": "a calculated one from the Materials Project"}, "values": {"host_band_gap_eV": 0.71, "stable_charges": [0, -1], "transition_levels": [{"charges": "0/-1", "above_valence_band_eV": 0.04, "below_conduction_band_eV": 0.67, "kind": "shallow acceptor"}]}, "ground_state": {"method": "r²SCAN+rVV10", "program": "our DFT code", "energy_above_hull_meV_per_atom": 12, "magnetic_order": "none"}, "notes_on_the_results": {"notes": ["VASP then ran HSE06 on two of the defect's structures and on the perfect cell, with the atoms held. Those are the states that were stable in r²SCAN or might become so, and the hybrid hasn't tested any other charge. The valence-band top is the perfect cell's highest level, moved by r²SCAN's step from its k-point to the true top, and the gap of 0.7 eV is HSE06's by our DFT code. Spin–orbit coupling is left out, and may narrow that gap by up to a few tenths of an eV.", "As the Fermi level rises through the gap, the defect's charge goes from 0 to −1. (0/−1) is shallow: no deeper state of its hole was found, and a hydrogen-like model with a calculated band mass of 0.45 free-electron masses binds it by roughly 0.036 eV. No positive state was found to be stable in the gap.", "Counting from the valence-band top, the study from r²SCAN+rVV10's energies, in the same gap, has (0/−1) shallow, about 0.036 eV from the valence-band top by a hydrogen-like model.", "At a charge of −1, it has 4 Te at 2.59 Å, where Cd had 4 Te at 2.82 Å.", "In HSE06 some of the charge is in a band at a charge of 0, so that state is left out.", "These further numbers aren't settled. A state at a charge of 0 isn't counted, since some of the charge is in a band. If it is counted, then by HSE06's own states, at 0 and −1, (0/−1) lies 0.16 eV above the valence-band top. The energy of so spread a hole depends on the cell. At its one k-point, the perfect crystal's highest filled level lies 0.13 eV below the valence-band top, and the hole gains up to 0.09 eV by exchange with itself."]}, "run_times": {"this_property": ["Our DFT code, r²SCAN single point, 2 runs (8 atoms): 9 s (36 k-points) and 13 s (144 k-points) on 4 vCPUs (AMD EPYC).", "Our DFT code, r²SCAN single point with band energies, 4 runs (8 atoms): from 9 s (5×5×5 k-mesh, bands at 3 k-points) to 23 s (5×5×5 k-mesh, bands at 61 k-points) on 4 vCPUs (AMD EPYC), summing to 54 s.", "Our DFT code, HSE06 single point with band energies, 2 runs (8 atoms, 75 k-points): 79 s (bands at 2 k-points) and 1.8 min (bands at 3 k-points) on 16 vCPUs (AMD EPYC).", "Our DFT code, HSE06 single point (8 atoms, 75 k-points): 40 s on 16 vCPUs (AMD EPYC).", "Our DFT code, r²SCAN DFPT permittivity and Born charges with their ground state (8 atoms, 32 k-points): 8.8 min on 4 vCPUs (AMD EPYC).", "Our DFT code, r²SCAN DFPT Γ-point phonons with their ground state (8 atoms, 32 k-points): 29 min on 4 vCPUs (AMD EPYC).", "pydefect, finite-size charge corrections, 12 runs: 2 to 3 s each on 4 vCPUs (AMD EPYC), summing to 26 s.", "Its runs, timed or not, include those on the perfect crystal, and the semilocal search for the defect's structures."]}}